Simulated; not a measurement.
{"formula": "BaMgZn2F8", "space_group": "P-1", "property": "Seebeck coefficient against doping and temperature", "of": {"carriers": "holes"}, "method": {"name": "Boltzmann equation at a constant relaxation time, on r²SCAN's bands with spin–orbit coupling", "program": "The DFT code and BoltzTraP2 26.3.1", "known_error": "In our only tests with gaps over 1 eV in r²SCAN, on three oxides and TiCoSb, whose gaps reach 2.2 eV, it fell short of all 14 measured coefficients, typically by a third."}, "notes": ["BoltzTraP2 interpolated the bands from 412 k-points that symmetry leaves distinct, and misses further points near the edges by about 1 meV.", "Each mass is that of one parabolic band with as many holes and the same conductivity or Seebeck coefficient.", "While one sign of carrier conducts, the coefficient depends on how the relaxation time changes with energy, and not on its length. The second set of values has scattering in proportion to the density of states, which in doped crystals missed measurements by more, nearly always falling short, and sometimes had the wrong sign.", "Doping only moves the Fermi level in the static crystal's bands, which is crude at 10²¹ per cm³. Phonon drag and polarons are left out, and whether the crystal can be so doped or so heated isn't calculated.", "The remaining notes are on the crystal's structure and ground state.", "The gap of a halide in r²SCAN is typically 25 to 35% too narrow, by our tests."], "caution": "Some of these results are doubtful; see the notes after them.", "values": {"net_doping_per_cm3": [1e+18, 1e+19, 1e+20, 1e+21], "seebeck_coefficient_microvolt_per_K": {"300 K": [739, 541, 346, 169], "600 K": [826, 628, 430, 235], "900 K": [855, 656, 458, 259]}, "seebeck_coefficient_with_scattering_by_density_of_states_microvolt_per_K": {"300 K": [650, 452, 258, 103], "600 K": [775, 576, 380, 198], "900 K": [837, 638, 441, 250]}, "seebeck_coefficient_by_axis_microvolt_per_K": {"best conducting": {"300 K": [752, 554, 359, 183], "600 K": [838, 639, 441, 245], "900 K": [862, 664, 465, 266]}, "second": {"300 K": [709, 510, 314, 130], "600 K": [784, 586, 388, 193], "900 K": [819, 621, 422, 225]}, "third": {"300 K": [684, 486, 290, 104], "600 K": [768, 570, 372, 180], "900 K": [819, 621, 423, 229]}}, "conductivity_over_relaxation_time_1e18_per_ohm_m_s": {"300 K": [0.0072, 0.072, 0.71, 6.3], "600 K": [0.0056, 0.056, 0.55, 5.3], "900 K": [0.0047, 0.047, 0.47, 4.5]}, "conductivity_over_relaxation_time_by_axis_1e18_per_ohm_m_s": {"best conducting": {"300 K": [0.015, 0.15, 1.5, 14], "600 K": [0.013, 0.13, 1.3, 13], "900 K": [0.012, 0.12, 1.2, 11]}, "second": {"300 K": [0.0057, 0.057, 0.55, 4.4], "600 K": [0.0032, 0.032, 0.32, 2.8], "900 K": [0.0023, 0.023, 0.22, 2.1]}, "third": {"300 K": [0.00059, 0.0058, 0.056, 0.39], "600 K": [0.00028, 0.0028, 0.027, 0.23], "900 K": [0.00019, 0.0019, 0.019, 0.17]}}, "fermi_level_below_the_valence_band_top_eV": {"300 K": [-0.15, -0.09, -0.03, 0.04], "600 K": [-0.38, -0.26, -0.14, -0.01], "900 K": [-0.61, -0.43, -0.26, -0.07]}, "conductivity_mass_in_electron_masses": {"300 K": [3.9, 3.9, 4.0, 4.4], "600 K": [5.1, 5.1, 5.1, 5.3], "900 K": [6.0, 6.0, 6.0, 6.2]}, "seebeck_mass_in_electron_masses": {"300 K": [6.7, 6.7, 6.8, 7.3], "600 K": [6.6, 6.6, 6.6, 6.5], "900 K": [5.5, 5.5, 5.5, 5.3]}, "highest_power_factor_over_relaxation_time_1e10_W_per_m_K2_s": {"300 K": 18, "600 K": 29, "900 K": 31}, "doping_at_that_power_factor_per_cm3": {"300 K": 1e+21, "600 K": 1e+21, "900 K": 1e+21}, "seebeck_coefficient_at_that_power_factor_microvolt_per_K": {"300 K": 169, "600 K": 235, "900 K": 259}, "gap_of_these_bands_eV": 5.11}, "structure": {"cell": {"a": 4.52, "b": 4.879, "c": 7.727, "alpha": 94.3, "beta": 92.53, "gamma": 93.65}, "sites": [["Ba", "1a", 0, 0, 0], ["Mg", "1b", 0, 0, 0.5], ["Zn", "2i", 0.4742, 0.5419, 0.6881], ["F", "2i", 0.1463, 0.2304, 0.3188], ["F", "2i", 0.1914, 0.2309, 0.7086], ["F", "2i", 0.3257, 0.7304, 0.4844], ["F", "2i", 0.4443, 0.7246, 0.9149]], "relaxed_in": "r²SCAN", "starting_structure": "a calculated one from the Alexandria database"}, "ground_state": {"method": "r²SCAN", "program": "dft", "energy_above_hull_meV_per_atom": 97, "magnetic_order": "none"}, "notes_on_the_results": {"notes": ["The bands have a gap of 5.11 eV, against a gap of 5.11 eV without spin–orbit coupling.", "Within 0.3 eV of their top, the valence bands have maxima at the zone-boundary point k = (0, 0.5, 0) (one valley), at the zone-boundary point k = (0.5, 0, −0.5) (one valley, 0.05 eV lower) and at a point near k = (0.32, 0.18, 0.21) (2 valleys, 0.11 eV lower). Here k is in the reciprocal axes of the conventional cell. Valleys with a barrier of under 15 meV between them count as one.", "The values without an axis are for grains of all orientations side by side. In so low a symmetry the axes are the conductivity's principal ones, which are found anew at each doping and temperature. It can conduct under 5% as well along the third as it does at best, so the coefficient there is of little use.", "The highest power factor is sought among the dopings of 10¹⁷ to 10²¹ per cm³ that give the coefficient the carriers' own sign, and leave the Fermi level within 0.5 eV of the gap. At 300, 600 and 900 K it is still rising at one of those limits."]}, "run_times": {"this_property": ["r²SCAN+SOC single point with band energies, 3 runs (12 atoms, 60 k-points): from 11 s (bands at 32 k-points) to 70 s (bands at 306 k-points) on 16 vCPUs (Intel Xeon), summing to 1.7 min.", "BoltzTraP2, band interpolation and Boltzmann transport (12 atoms, 9 bands, 412 irreducible k-points): 8 s on 4 vCPUs (Intel Xeon).", "BoltzTraP2, band interpolation and search for valleys (12 atoms, 9 bands, 412 irreducible k-points): 6 s on 4 vCPUs (AMD EPYC).", "Together these used 29 vCPU-minutes."]}}